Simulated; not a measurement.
{"material": "amorphous B₅₃Mg₄₇ oxynitride with 45% N", "nominal_atomic_percent": {"B": 26.07, "Mg": 23.12, "N": 22.86, "O": 27.94}, "how_its_cells_were_made": "The learned potential PET-MAD-S 1.6 cooled 6 melts of about 101 atoms (starting temperature 2700 to 3400 K) at 75 to 93 K/ps, with its pressure corrected to DFT's, to 45% of their starting temperature, and then to 300 K in a few ps. VASP, in r²SCAN+rVV10 without spin, then relaxed each glass's atoms and volume at 0 K. Springs kept the hot anions from pairing. So fast a quench leaves more disorder than a real glass has, and the composition may really crystallise or unmix.", "caution": "Some of these results are doubtful; see the notes after them.", "cells": 6, "density": {"method": "The volume that VASP's r²SCAN+rVV10 gave after the learned potential's quench.", "known_error": "It was 4% from the measured density (root mean square) in 45 oxide glasses and dense films.", "g_per_cm3": 2.47}, "thermal_conductivity": {"method": "Calculated by the harmonic theory of Allen and Feldman, in r²SCAN+rVV10 without spin, by our plane-wave PAW DFT code. That relaxed each cell's atoms again at its volume, to 0.003 eV/Å, and found its force constants by perturbation theory, at 500 eV and Γ. They were interpolated to 4×4×4 wavevectors, with the long-ranged forces of the Born charges. A mode's diffusivity sums its couplings to the others by the heat flux, and we gave that sum's delta function a Gaussian's standard deviation of 1.5 to 1.7 meV, which is four spacings of the lower half of the modes. The modes have Bose–Einstein statistics, and the structure is frozen at every temperature. Anharmonicity, the long free paths of sound waves, any electrons' heat and a film's interfaces are left out.", "known_error": "It usually reads low, and it failed its check on films. For about 55 bulk oxide glasses at room temperature, it gave a median 0.8 of the measured value, and 0.65 to 1.1 for eight in ten. About a quarter of those were measured as diffusivities, which we multiplied by our own heat capacities. For 19 oxide and nitride films the median was 0.8 too, but that range was 0.5 to 1.6, and it predicted the changes between one laboratory's films no better than assuming none. In–Zn and In–Ga–Zn oxides read 0.45 to 0.75, and no oxide of Hf or Zr could be checked. Other temperatures are nearly unchecked, and the cold values can be much lower still, as Si₃N₄'s was at 100 K.", "numerical_tests": "In tests on three to fourteen oxide cells each, other k-points, a higher cutoff or HSE06 moved the value at 300 K by under 2%. Twice the atoms moved Al₂O₃'s by 2%, and SiO₂'s by −1 ± 8%. VASP's force constants, with our own sum, agreed within 3% in two cells.", "at_300_k_w_per_m_k": 0.992, "its_standard_error_over_the_cells": 0.01, "by_cell_at_300_k_w_per_m_k": {"1": 0.989, "2": 0.991, "3": 1.01, "4": 1.02, "5": 1.01, "6": 0.933}, "thermal_diffusivity_at_300_k_mm2_per_s": 0.44, "by_temperature_w_per_m_k": {"100 K": 0.477, "150 K": 0.687, "200 K": 0.827, "250 K": 0.923, "300 K": 0.992, "400 K": 1.08, "500 K": 1.14, "600 K": 1.18}}, "minimum_thermal_conductivity": {"method": "Cahill and Pohl's formula, for comparison, with the speeds of sound from Voigt's averages of VASP's r²SCAN+rVV10 elastic constants. For those a learned potential proposed how the ions follow a strain.", "known_error": "For about 75 oxides and nitrides, the value at 300 K was a median 1.0 times the measured one, and 0.7 to 1.6 for eight in ten. Such cells' Young's moduli average about a fifth under the measured ones, so the speeds are probably a tenth low.", "longitudinal_and_transverse_speeds_km_per_s": [7.12, 3.83], "at_300_k_w_per_m_k": 1.3, "at_high_temperature_w_per_m_k": 1.7}, "thermodynamics": {"method": "Our harmonic sums over the same r²SCAN+rVV10 modes of our DFT code, at constant volume.", "known_error": "They weren't checked against measurements. They leave out anharmonicity, expansion, the glass transition and the configurational entropy.", "heat_capacity_j_per_g_k": {"100 K": 0.302, "150 K": 0.498, "200 K": 0.664, "250 K": 0.801, "300 K": 0.913, "400 K": 1.08, "500 K": 1.2, "600 K": 1.28}, "vibrational_entropy_at_300_k_j_per_k_and_mole_of_atoms": 13.2, "zero_point_energy_mev_per_atom": 109.0}, "vibrations": {"method": "Our sums over the same harmonic r²SCAN+rVV10 modes and Allen–Feldman diffusivities of our DFT code, with the cells pooled. A participation ratio is 1 where all atoms share a mode's energy equally.", "known_error": "They weren't checked against measurements. In four cells of various glasses, VASP's wavenumbers agreed within about 5 cm⁻¹ (root mean square). So small a cell describes the lowest band poorly, and overstates a localised mode's participation ratio.", "columns": ["per cent of the modes", "their mean diffusivity in mm²/s", "per cent of the conductivity at 300 K", "their mean participation ratio at Γ", "per cent of the infrared intensity at Γ, by the Born charges of every cell"], "by_wavenumber_per_cm": {"0 to 100": [3.6, 0.968, 13.4, 0.32, 0.5], "100 to 200": [11.7, 0.661, 28.5, 0.4, 1.7], "200 to 300": [13.6, 0.527, 24.5, 0.4, 3.8], "300 to 400": [12.2, 0.425, 15.9, 0.38, 5.8], "400 to 500": [10.6, 0.322, 9.1, 0.36, 6.7], "500 to 600": [8.8, 0.195, 3.9, 0.29, 4.8], "600 to 700": [8.4, 0.136, 2.1, 0.24, 4.0], "700 to 800": [7.4, 0.097, 1.1, 0.18, 4.1], "800 to 900": [3.2, 0.08, 0.3, 0.15, 3.1], "900 to 1000": [3.0, 0.098, 0.3, 0.12, 3.2], "1000 to 1100": [2.3, 0.071, 0.1, 0.09, 5.7], "1100 to 1200": [3.7, 0.142, 0.2, 0.12, 14.0], "1200 to 1300": [4.7, 0.186, 0.3, 0.14, 16.0], "1300 to 1400": [3.5, 0.214, 0.2, 0.11, 12.7], "1400 to 1500": [1.9, 0.171, 0.1, 0.06, 5.9], "1700 to 1800": [0.4, 0.057, 0.0, 0.02, 2.1], "1800 to 1900": [0.8, 0.096, 0.0, 0.03, 4.2], "1900 to 2000": [0.2, 0.061, 0.0, 0.02, 1.3]}}, "dielectric_response": {"method": "Perturbation theory in r²SCAN+rVV10 by our DFT code, on a shifted 2×2×2 mesh, with the ions' part from the harmonic modes at Γ. One soft mode can dominate that part in a cell, so these are medians over every cell.", "known_error": "These weren't themselves checked against measurements. In 356 oxide cells both constants were a median 2% above those of a method in VASP, whose static constant erred by about 25% against measured oxides. That one was 1.6 to 1.8 times too high for five of nine films with much La or Zr, and only 0.4 to 0.6 of the four highest measured constants, those of Nb₂O₅, SrTa₂O₆, LaLuO₃ and a bismuth borate.", "electronic_dielectric_constant": 3.06, "static_dielectric_constant": 8.44, "mean_born_charges_e": {"B": 1.92, "Mg": 2.03, "N": -2.05, "O": -1.79}}, "notes_on_the_results": {"caution": ["In these cells, as last relaxed in r²SCAN+rVV10 by our DFT code, boron has only two neighbours within 2 Å at 25 of 158 sites. The learned potential's fast quench often leaves such atoms, which a real glass needn't have. In r²SCAN+rVV10, cells with them typically have a harmonic mode at 1,800 to 2,100 cm⁻¹, which cells without them lack."]}, "run_times": ["r²SCAN+rVV10 relaxation, perturbation theory with a field and Allen–Feldman sums in our DFT code, 6 runs (97 to 102 atoms): 347 to 495 s each on 16 vCPUs (AMD EPYC)."]}